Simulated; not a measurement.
{"formula": "Ca6Cu2Sn", "space_group": "Immm", "property": "electric field gradients and quadrupole couplings", "method": {"name": "r²SCAN", "program": "dft", "known_error": "In our tests on 74 crystals, 83 quadrupole couplings of various elements lay typically 10% from the measured ones, and within 25% four times in five, though small ones can be far off."}, "notes": ["The gradients are for atoms at rest. Vzz is the tensor's principal value of largest size. A coupling is the size of eQVzz/h, for the isotope's tabulated quadrupole moment Q (Stone, IAEA, INDC(NDS)-0833, 2021). A site's number counts its element's sites in the structure's order.", "Spin–orbit coupling is left out, which can move the gradients at and beside Sn. In our tests it moved some heavy elements' by next to nothing, and Bi's in Bi₂Se₃ by over half."], "caution": "Some of these results are doubtful; see the notes after them.", "values": {"sites": {"Ca1": {"Vzz_1e21_V_per_m2": 1.71, "asymmetry": 0.37, "isotope": "43Ca", "quadrupole_coupling_size_MHz": 1.69, "highest_NQR_line_MHz": 0.356}, "Ca2": {"Vzz_1e21_V_per_m2": -1.29, "asymmetry": 0.82, "isotope": "43Ca", "quadrupole_coupling_size_MHz": 1.28, "highest_NQR_line_MHz": 0.254}, "Ca3": {"Vzz_1e21_V_per_m2": -1.33, "asymmetry": 0.34, "isotope": "43Ca", "quadrupole_coupling_size_MHz": 1.31, "highest_NQR_line_MHz": 0.278}, "Cu1": {"Vzz_1e21_V_per_m2": -2.92, "asymmetry": 0.99, "isotope": "63Cu", "quadrupole_coupling_size_MHz": 15.5, "highest_NQR_line_MHz": 8.92}, "Cu2": {"Vzz_1e21_V_per_m2": 3.48, "asymmetry": 0.71, "Vzz_axis": "along a", "isotope": "63Cu", "quadrupole_coupling_size_MHz": 18.5, "highest_NQR_line_MHz": 10.0}, "Sn1": {"Vzz_1e21_V_per_m2": 6.97, "asymmetry": 0.46}, "Sn2": {"Vzz_1e21_V_per_m2": -3.88, "asymmetry": 0.49}}}, "structure": {"cell": {"a": 9.702, "b": 10.337, "c": 10.548}, "sites": [["Ca", "8l", 0, 0.2979, 0.2356], ["Ca", "8m", 0.2038, 0, 0.1752], ["Ca", "8n", 0.2835, 0.3154, 0], ["Cu", "4g", 0, 0.1224, 0], ["Cu", "4i", 0, 0, 0.3864], ["Sn", "2b", 0, 0.5, 0.5], ["Sn", "2d", 0.5, 0, 0.5]], "relaxed_in": "r²SCAN", "starting_structure": "a calculated one from the Alexandria database"}, "ground_state": {"method": "r²SCAN", "program": "dft", "energy_above_hull_meV_per_atom": 47, "magnetic_order": "none"}, "notes_on_the_results": {"notes": ["By Löwdin's projections, Cu1's d orbitals hold 9.78 electrons, and dxy + dx²−y² − (dxz + dyz)/2 − dz² is −0.01, with z along the axis of Vzz; Cu2's d orbitals hold 9.78 electrons, and dxy + dx²−y² − (dxz + dyz)/2 − dz² is 0.00, with z along the axis of Vzz. These counts move charge from anions to cations, so they compare only between sites with like neighbours, and to about 0.03 electron. A positive imbalance makes Vzz more positive, but uneven p orbitals, which aren't counted, often outweigh it.", "At Ca1, Ca2, Ca3, Sn1 and Sn2, a coarser mesh of k-points may change the gradient by up to a quarter, or by 0.04 × 10²¹ V/m² where it is small.", "Where the asymmetry is near 1, Vzz's sign and axis say little."]}, "run_times": {"this_property": ["r²SCAN single point with electric field gradients, 2 runs (18 atoms): 14 s (192 k-points) and 21 s (360 k-points) on 16 vCPUs (AMD EPYC).", "r²SCAN single point (18 atoms, 192 k-points): 20 s on 16 vCPUs (AMD EPYC).", "Together these used 15 vCPU-minutes."]}}